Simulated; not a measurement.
{"material": "amorphous Sm₀.₆Hf₀.₄O₁.₇ on 4H-SiC", "family": "amorphous insulators on GaN and silicon carbide", "design": {"channel": "4H-SiC", "host": "Sm", "guest": "Hf", "share": 0.4, "nitrogen": 0}, "what": "one cell of amorphous Sm₀.₆Hf₀.₄O₁.₇", "formula": "Hf15Sm22O63", "method": "Quenched from the melt with the learned potential PET-MAD, which also gave the vibrations, and relaxed with its cell in r²SCAN (our DFT code). The gap with vibrations is from one snapshot, so its difference from the gap at rest is noisy. A gap is at Γ. It passes over one filled level for every 20 anions, and up to as many empty ones that are spread over fewer than ten atoms. The optical permittivity is from r²SCAN in VASP.", "check_against_measurements": {"summary": "Barriers for holes were compared with 18 photoemission values from three groups, mostly of simple oxides on GaN. A change of insulator within one group's values was 0.63 eV off, against 1.03 eV for predicting no change, but among the metal oxides alone it was hardly better than predicting no change. Barriers for electrons failed the same check (1.6 eV off, no better than no change), and oxynitrides, the interface's own dipole and the other properties are unchecked.", "properties": {"barrier for holes": {"bar": "missed, with an error in a change of 0.63 eV, where 0.5 was allowed and predicting no change gives 1.03", "least_change_taken_as_resolved": "0.65 eV"}}, "failed": {"barrier for electrons": "an error in a change of 1.63 eV, against a bar of 0.50 and 1.60 for predicting no change"}}, "known_limit": "Against 12 measured cases on GaN and SiC, ten of this method's conduction edges were within about 0.8 eV, as often high as low. MgO's was about 3 eV too low, and that of an oxide of Al and Ti 1.5 eV too high. So a change in the barrier for electrons between insulators was no better than predicting none. Where our DFT code holds a lanthanide's 4f shell in the core, it uses pslibrary's PAW files with an added f projector. That projector was set by agreement with VASP, so a repeat in VASP isn't wholly independent.", "caveats": ["The learned potential treated Sm as Y. DFT has Sm with its 4f shell in the core, so the edges leave out any 4f levels.", "By our own rule, a cell is partly crystallised if its cations' strongest Bragg peak is over half a perfect crystal's. Glassy ones have 0.15 to 0.4 of it, and some lie between.", "The hybrid's gaps of these glasses can miss those of real films by about 2 eV either way. Silica's is 9.9 eV against a measured 8.9 (Afanas'ev and Stesmans, 2000), and MgO's barriers on GaN are 2.3 eV for holes and 0.1 for electrons, against a measured 1.2 and 2.8 (Supardan and colleagues, 2019)."], "quench_ps": 13.8, "partly_crystallised": false, "density_g_cm3": 7.9, "optical_permittivity_zz": 4.014, "gap_ev": {"r2scan": 4.525, "hse06": 5.524, "dielectric_dependent_pbe0": 6.256, "dielectric_dependent_pbe0_with_vibrations": 6.015}, "cations": {"Hf": {"anions_around": 5.867, "median_bond_angstrom": 2.103}, "Sm": {"anions_around": 6.545, "median_bond_angstrom": 2.362}}, "largest_force_left_ev_angstrom": 0.016, "structure_from_learned_potential": {"lattice_angstrom": [[11.165, 0.0, 0.0], [0.0, 11.165, 0.0], [0.0, 0.0, 11.165]], "sites_fractional": [["Sm", 0.7508, 0.2704, 0.8866], ["Sm", 0.6949, 0.1223, 0.3645], ["O", 0.1468, 0.9963, 0.1309], ["Hf", 0.9643, 0.7808, 0.0793], ["Hf", 0.6603, 0.3934, 0.15], ["O", 0.3564, 0.1891, 0.0793], ["Sm", 0.6041, 0.1258, 0.6495], ["Hf", 0.9048, 0.5908, 0.284], ["O", 0.3928, 0.9732, 0.198], ["O", 0.2309, 0.6586, 0.7719], ["Sm", 0.2852, 0.5536, 0.5909], ["O", 0.2597, 0.447, 0.4323], ["O", 0.8463, 0.653, 0.0986], ["Hf", 0.1933, 0.85, 0.4855], ["O", 0.0389, 0.6957, 0.228], ["O", 0.4124, 0.9585, 0.9396], ["O", 0.6825, 0.0115, 0.9623], ["Sm", 0.1424, 0.3028, 0.3936], ["O", 0.232, 0.685, 0.4606], ["O", 0.2896, 0.5144, 0.9453], ["Hf", 0.6117, 0.7607, 0.6867], ["Sm", 0.2573, 0.3597, 0.0573], ["O", 0.0744, 0.4686, 0.7224], ["O", 0.6159, 0.2881, 0.2976], ["O", 0.6276, 0.9985, 0.2276], ["O", 0.948, 0.6366, 0.8372], ["O", 0.6793, 0.4685, 0.4838], ["O", 0.7746, 0.1191, 0.7598], ["Sm", 0.3806, 0.2742, 0.7572], ["O", 0.3426, 0.9253, 0.4255], ["Sm", 0.0539, 0.8199, 0.7776], ["O", 0.5773, 0.2767, 0.7883], ["Hf", 0.7777, 0.9404, 0.8279], ["O", 0.2071, 0.2586, 0.8616], ["Hf", 0.6182, 0.6328, 0.4141], ["Sm", 0.0879, 0.0942, 0.9427], ["Sm", 0.8986, 0.1058, 0.61], ["Sm", 0.9974, 0.022, 0.3082], ["O", 0.1903, 0.9366, 0.8786], ["Hf", 0.9117, 0.569, 0.6567], ["O", 0.1643, 0.0927, 0.3881], ["O", 0.1146, 0.7266, 0.9855], ["Sm", 0.5952, 0.4441, 0.6594], ["Sm", 0.8287, 0.3603, 0.4349], ["Hf", 0.5048, 0.9035, 0.3429], ["Sm", 0.8674, 0.817, 0.5082], ["O", 0.4796, 0.2797, 0.5653], ["O", 0.5355, 0.7386, 0.2733], ["O", 0.0752, 0.4362, 0.01], ["O", 0.9232, 0.5269, 0.4773], ["O", 0.4752, 0.562, 0.518], ["O", 0.7869, 0.4509, 0.7546], ["O", 0.7859, 0.6961, 0.3625], ["O", 0.9339, 0.9104, 0.9354], ["O", 0.9012, 0.9147, 0.1789], ["O", 0.3944, 0.4653, 0.7324], ["O", 0.5779, 0.5996, 0.7865], ["Sm", 0.9549, 0.336, 0.1299], ["Hf", 0.2661, 0.11, 0.2161], ["O", 0.043, 0.4494, 0.2847], ["O", 0.9179, 0.1809, 0.0012], ["Sm", 0.282, 0.8487, 0.059], ["O", 0.5677, 0.5177, 0.2735], ["O", 0.5797, 0.5194, 0.0412], ["O", 0.9017, 0.9183, 0.6859], ["O", 0.6398, 0.9359, 0.6994], ["Sm", 0.8001, 0.0598, 0.1022], ["O", 0.7437, 0.213, 0.5363], ["O", 0.7203, 0.7719, 0.8414], ["O", 0.0234, 0.1414, 0.7608], ["O", 0.8712, 0.1823, 0.2623], ["O", 0.8119, 0.4381, 0.247], ["O", 0.1371, 0.2437, 0.1806], ["O", 0.7583, 0.6721, 0.6149], ["O", 0.7964, 0.4117, 0.0172], ["O", 0.5408, 0.0476, 0.4609], ["O", 0.8469, 0.0056, 0.4448], ["O", 0.0364, 0.8656, 0.4139], ["Hf", 0.4017, 0.6193, 0.8462], ["Sm", 0.3502, 0.1156, 0.5035], ["O", 0.6495, 0.2307, 0.061], ["O", 0.4288, 0.7128, 0.9961], ["O", 0.432, 0.778, 0.7365], ["O", 0.9982, 0.2747, 0.5429], ["Hf", 0.1152, 0.5639, 0.8915], ["O", 0.3453, 0.4754, 0.1964], ["Sm", 0.1998, 0.5865, 0.2915], ["Hf", 0.3441, 0.9311, 0.7785], ["Sm", 0.7472, 0.5861, 0.9207], ["Hf", 0.0995, 0.2892, 0.7054], ["O", 0.307, 0.7149, 0.1975], ["O", 0.2382, 0.2583, 0.6052], ["O", 0.4048, 0.079, 0.6996], ["O", 0.5849, 0.7966, 0.4954], ["Hf", 0.4579, 0.6177, 0.1528], ["O", 0.0095, 0.7147, 0.6135], ["O", 0.3424, 0.2268, 0.3409], ["Sm", 0.5163, 0.0679, 0.0627], ["Sm", 0.4618, 0.3831, 0.3876], ["O", 0.2027, 0.9079, 0.6507]]}, "structure_after_r2scan": {"lattice_angstrom": [[11.269, 0.198, -0.046], [0.198, 11.429, 0.065], [-0.046, 0.065, 11.418]], "sites_fractional": [["Sm", 0.76, 0.272, 0.8768], ["Sm", 0.7018, 0.1252, 0.3517], ["O", 0.16, 0.0208, 0.116], ["Hf", 0.9558, 0.7745, 0.0557], ["Hf", 0.6552, 0.3811, 0.1424], ["O", 0.3727, 0.1918, 0.1015], ["Sm", 0.6021, 0.1284, 0.646], ["Hf", 0.8885, 0.5842, 0.2404], ["O", 0.3966, 0.9715, 0.2076], ["O", 0.2234, 0.6639, 0.7813], ["Sm", 0.2975, 0.5965, 0.5919], ["O", 0.2637, 0.4708, 0.4445], ["O", 0.8225, 0.6646, 0.0911], ["Hf", 0.2056, 0.8773, 0.4712], ["O", 0.0235, 0.6847, 0.2048], ["O", 0.4086, 0.9568, 0.9357], ["O", 0.6789, 0.9903, 0.9533], ["Sm", 0.1518, 0.3203, 0.3919], ["O", 0.2377, 0.7117, 0.4468], ["O", 0.2925, 0.5125, 0.9454], ["Hf", 0.6016, 0.751, 0.6742], ["Sm", 0.2674, 0.3615, 0.0693], ["O", 0.0724, 0.4649, 0.7659], ["O", 0.5981, 0.2829, 0.2781], ["O", 0.6374, 0.9891, 0.2257], ["O", 0.947, 0.6411, 0.8613], ["O", 0.6588, 0.4584, 0.4777], ["O", 0.7713, 0.1045, 0.7568], ["Sm", 0.3648, 0.2878, 0.7548], ["O", 0.3775, 0.9136, 0.447], ["Sm", 0.059, 0.8136, 0.7739], ["O", 0.576, 0.2795, 0.783], ["Hf", 0.764, 0.9275, 0.8133], ["O", 0.2294, 0.2547, 0.896], ["Hf", 0.6251, 0.6314, 0.4156], ["Sm", 0.1044, 0.115, 0.9252], ["Sm", 0.9021, 0.0967, 0.6051], ["Sm", 0.0024, 0.0179, 0.3039], ["O", 0.1892, 0.9426, 0.8637], ["Hf", 0.8986, 0.5722, 0.6965], ["O", 0.1907, 0.0491, 0.3815], ["O", 0.1162, 0.7357, 0.9843], ["Sm", 0.5946, 0.4514, 0.6656], ["Sm", 0.834, 0.3692, 0.4391], ["Hf", 0.5229, 0.9034, 0.3473], ["Sm", 0.8639, 0.8064, 0.5027], ["O", 0.4732, 0.2817, 0.5628], ["O", 0.5342, 0.7372, 0.2812], ["O", 0.0795, 0.4561, 0.0412], ["O", 0.9396, 0.4433, 0.584], ["O", 0.5009, 0.6207, 0.5495], ["O", 0.7737, 0.4566, 0.7794], ["O", 0.8047, 0.651, 0.3721], ["O", 0.9156, 0.9011, 0.9259], ["O", 0.9268, 0.9062, 0.1644], ["O", 0.3944, 0.4793, 0.7286], ["O", 0.5674, 0.6053, 0.7948], ["Sm", 0.9534, 0.3243, 0.1309], ["Hf", 0.2741, 0.1097, 0.2176], ["O", 0.017, 0.4609, 0.3088], ["O", 0.9257, 0.1834, 0.9929], ["Sm", 0.2788, 0.8557, 0.0558], ["O", 0.5695, 0.5233, 0.278], ["O", 0.5645, 0.5079, 0.0491], ["O", 0.8972, 0.9097, 0.6797], ["O", 0.6216, 0.926, 0.6937], ["Sm", 0.814, 0.0474, 0.0784], ["O", 0.749, 0.2142, 0.5309], ["O", 0.7236, 0.7579, 0.8131], ["O", 0.0068, 0.1926, 0.7532], ["O", 0.8711, 0.1691, 0.2416], ["O", 0.802, 0.426, 0.241], ["O", 0.1415, 0.2506, 0.1973], ["O", 0.7475, 0.6463, 0.6101], ["O", 0.7909, 0.4098, 0.0206], ["O", 0.5476, 0.056, 0.4537], ["O", 0.8492, 0.0013, 0.4371], ["O", 0.0393, 0.8593, 0.4165], ["Hf", 0.396, 0.6231, 0.8522], ["Sm", 0.3561, 0.1143, 0.5041], ["O", 0.6602, 0.2219, 0.0518], ["O", 0.4299, 0.7071, 0.0009], ["O", 0.4233, 0.777, 0.7369], ["O", 0.0042, 0.2421, 0.5024], ["Hf", 0.1178, 0.5619, 0.9064], ["O", 0.3449, 0.4852, 0.2097], ["Sm", 0.1896, 0.6034, 0.2942], ["Hf", 0.3454, 0.9353, 0.775], ["Sm", 0.7208, 0.5863, 0.9316], ["Hf", 0.0621, 0.323, 0.6624], ["O", 0.3052, 0.7193, 0.196], ["O", 0.2213, 0.276, 0.6044], ["O", 0.3974, 0.0841, 0.703], ["O", 0.6319, 0.8067, 0.4773], ["Hf", 0.4547, 0.6197, 0.1629], ["O", 0.9947, 0.694, 0.6218], ["O", 0.3332, 0.2318, 0.3458], ["Sm", 0.5218, 0.06, 0.0633], ["Sm", 0.4629, 0.3827, 0.3847], ["O", 0.2057, 0.907, 0.6398]]}, "run_times": ["r²SCAN and HSE06 on the channel's crystal in our DFT code (8 atoms): 8 s on 16 vCPUs (Intel Xeon).", "melt, quench and vibrations of the glass with PET-MAD, 6 runs (100 atoms): 1,851 to 1,987 s each on 4 vCPUs (AMD EPYC).", "r²SCAN relaxation of the glass in our DFT code, 6 runs (100 atoms): 214 to 897 s each on 16 vCPUs (Intel Xeon).", "levels of the glass in our DFT code, once with HSE06 and twice with dielectric-dependent PBE0, 6 runs (100 atoms): 527 to 789 s each on 16 vCPUs (Intel Xeon).", "melt and quench of the insulator on the channel with PET-MAD, 10 runs (269 atoms): 707 to 1,552 s each on 16 vCPUs (AMD EPYC, Intel Xeon).", "r²SCAN relaxation of the stack in our DFT code, 10 runs (365 atoms): 234 to 683 s each on 16 vCPUs (AMD EPYC, Intel Xeon)."]}